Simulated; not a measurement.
{"formula": "NaSbP2S6", "space_group": "P2_1", "property": "Seebeck coefficient against doping and temperature", "of": {"carriers": "electrons"}, "method": {"name": "Boltzmann equation at a constant relaxation time, on r²SCAN's bands with spin–orbit coupling", "program": "The DFT code and BoltzTraP2 26.3.1", "known_error": "In our only tests with gaps over 1 eV in r²SCAN, on three oxides and TiCoSb, whose gaps reach 2.2 eV, it fell short of all 14 measured coefficients, typically by a third. Our checks add no k-points between the lines that a note describes, so a value can occasionally be off by several times what they show, above all where many bands cross near an edge, as in a supercell."}, "notes": ["Each mass is that of one parabolic band with as many electrons and the same conductivity or Seebeck coefficient.", "The values without an axis are for grains of all orientations side by side. In so low a symmetry the axes are the conductivity's principal ones, which are found anew at each doping and temperature.", "While one sign of carrier conducts, the coefficient depends on how the relaxation time changes with energy, and not on its length. The second set of values has scattering in proportion to the density of states, which in doped crystals missed measurements by more, nearly always falling short, and sometimes had the wrong sign.", "The highest power factor is sought among the dopings of 10¹⁷ to 10²¹ per cm³ that give the coefficient the carriers' own sign, and leave the Fermi level within 0.5 eV of the gap.", "Doping only moves the Fermi level in the static crystal's bands, which is crude at 10²¹ per cm³. Phonon drag and polarons are left out, and whether the crystal can be so doped or so heated isn't calculated.", "The remaining notes are on the crystal's structure and ground state.", "The gap in r²SCAN is typically 20 to 30% too narrow, by our tests.", "With spin–orbit coupling a gap in r²SCAN is usually too narrow, so it needn't be nearer the real one than the gap without."], "caution": "The crystal's structure or ground state is in some doubt; see the notes after the results.", "values": {"net_doping_per_cm3": [1e+18, 1e+19, 1e+20, 1e+21], "seebeck_coefficient_microvolt_per_K": {"300 K": [-616, -419, -226, -67], "600 K": [-692, -494, -297, -108], "900 K": [-727, -528, -330, -134]}, "seebeck_coefficient_with_scattering_by_density_of_states_microvolt_per_K": {"300 K": [-570, -372, -184, -42], "600 K": [-658, -460, -264, -90], "900 K": [-701, -503, -306, -116]}, "seebeck_coefficient_by_axis_microvolt_per_K": {"best conducting": {"300 K": [-643, -445, -251, -83], "600 K": [-712, -513, -315, -117], "900 K": [-734, -536, -337, -131]}, "second": {"300 K": [-611, -413, -219, -40], "600 K": [-678, -480, -282, -97], "900 K": [-728, -530, -332, -151]}, "third": {"300 K": [-558, -360, -164, 10], "600 K": [-620, -422, -224, -38], "900 K": [-668, -470, -272, -94]}}, "conductivity_over_relaxation_time_1e18_per_ohm_m_s": {"300 K": [0.01, 0.099, 0.96, 7.8], "600 K": [0.0082, 0.082, 0.8, 6.7], "900 K": [0.0068, 0.068, 0.67, 5.8]}, "conductivity_over_relaxation_time_by_axis_1e18_per_ohm_m_s": {"best conducting": {"300 K": [0.015, 0.15, 1.6, 16], "600 K": [0.015, 0.15, 1.5, 15], "900 K": [0.014, 0.14, 1.4, 12]}, "second": {"300 K": [0.0081, 0.081, 0.79, 5.6], "600 K": [0.0061, 0.061, 0.59, 4.4], "900 K": [0.0049, 0.049, 0.48, 4.0]}, "third": {"300 K": [0.0064, 0.063, 0.53, 1.5], "600 K": [0.0031, 0.03, 0.28, 1.2], "900 K": [0.0019, 0.018, 0.17, 1.0]}}, "fermi_level_above_the_conduction_band_bottom_eV": {"300 K": [-0.12, -0.06, 0.0, 0.12], "600 K": [-0.3, -0.18, -0.06, 0.1], "900 K": [-0.5, -0.32, -0.14, 0.08]}, "conductivity_mass_in_electron_masses": {"300 K": [2.8, 2.8, 2.9, 3.6], "600 K": [3.4, 3.4, 3.5, 4.2], "900 K": [4.1, 4.1, 4.2, 4.9]}, "seebeck_mass_in_electron_masses": {"300 K": [2.6, 2.6, 2.6, 2.3], "600 K": [2.3, 2.3, 2.3, 2.0], "900 K": [2.0, 2.0, 2.0, 1.7]}, "highest_power_factor_over_relaxation_time_1e10_W_per_m_K2_s": {"300 K": 5.6, "600 K": 9.9, "900 K": 12}, "doping_at_that_power_factor_per_cm3": {"300 K": 3e+20, "600 K": 4e+20, "900 K": 5e+20}, "seebeck_coefficient_at_that_power_factor_microvolt_per_K": {"300 K": -156, "600 K": -178, "900 K": -186}, "gap_of_these_bands_eV": 2.34}, "structure": {"cell": {"a": 6.549, "b": 7.71, "c": 9.41, "beta": 92.62}, "sites": [["Na", "2a", 0.1883, 0, 0.0081], ["Sb", "2a", 0.3212, 0.7017, 0.4801], ["P", "2a", 0.1911, 0.2905, 0.3151], ["P", "2a", 0.3149, 0.5007, 0.1788], ["S", "2a", 0.0685, 0.7016, 0.7748], ["S", "2a", 0.1027, 0.6887, 0.1935], ["S", "2a", 0.159, 0.4057, 0.5131], ["S", "2a", 0.3765, 0.3974, -0.0047], ["S", "2a", 0.4083, 0.0976, 0.3245], ["S", "2a", 0.4341, 0.0771, 0.6943]], "relaxed_in": "r²SCAN", "starting_structure": "a calculated one from the Materials Project"}, "ground_state": {"method": "r²SCAN", "program": "dft", "energy_above_hull_meV_per_atom": 5, "magnetic_order": "none"}, "notes_on_the_results": {"notes": ["The bands have a gap of 2.34 eV, against a gap of 2.46 eV without spin–orbit coupling.", "Within 0.3 eV of their bottom, the conduction bands have minima at a point near k = (0.08, 0, 0.19) (2 valleys, in one spin–orbit branch), at the zone-boundary point k = (0.5, 0, −0.5) (one valley, 0.25 eV higher) and at a point near k = (0.03, 0, 0.31) (2 valleys, in one spin–orbit branch, 0.27 eV higher). Here k is in the reciprocal axes of the conventional cell. Valleys with a barrier of under 15 meV between them count as one. Where the coupling parts the spins, a valley that is named for a point may lie beside it. Where two bands cross, the interpolation can make the crossing look like a valley.", "The sums count the calculated bands' states within 1.2 eV of the band edges, with BoltzTraP2's limit on the Fermi function's argument (fd._FD_XMAX) set to 60. For the second set, our script finds the mean squared velocity at each energy in bins of 0.005 meV, on up to eight randomly shifted k-meshes.", "BoltzTraP2 interpolated the bands from 739 k-points that symmetry leaves distinct, and misses further points near the edges by about 1 meV. The crystal's lattice planes lie up to 9.4 Å apart, so each k-point near a band edge was put on a line of 16 across the zone, at right angles to those planes. As a check, the sums were repeated with lines of half as many, and with a Fourier series that is smoother from one line to the next, each time with other random shifts. That changes the given tables of Seebeck coefficients and conductivities by 2% or less, with a coefficient's size taken as at least 86 μV/K and at most 500.", "The remaining notes are on the crystal's structure and ground state.", "The crystal lies 5 meV per atom above another structure of this formula, one from the Materials Project in space group P2_1/c."]}, "run_times": {"this_property": ["r²SCAN+SOC single point with band energies, 3 runs (20 atoms, 24 k-points): from 23 s (bands at 5 k-points) to 3.9 min (bands at 159 k-points) on 16 vCPUs (Intel Xeon), summing to 5.3 min.", "r²SCAN+SOC single point with band energies, 3 runs (20 atoms, 24 k-points): from 5.2 min (bands at 197 k-points) to 12 min (bands at 196 k-points) on 16 vCPUs (Intel Xeon), summing to 24 min.", "BoltzTraP2, band interpolation and Boltzmann transport, 3 runs (20 atoms, 36 bands): from 29 s (375 irreducible k-points) to 43 s (739 irreducible k-points) on 4 vCPUs (AMD EPYC), summing to 1.7 min.", "BoltzTraP2, band interpolation and search for valleys (20 atoms, 36 bands, 156 irreducible k-points): 2 s on 4 vCPUs (AMD EPYC).", "Together these used 7.9 vCPU-hours."]}}